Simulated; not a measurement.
{"property": "core-level binding energies and their shifts (XPS)", "surface": "amorphous Si₂N₂O with 1.7 NH₂, 3.4 OH and 3.4 NH per nm²", "species": "AlCl3 (aluminium trichloride), adsorbed whole. Its Al is bonded to 1 O of the surface. It accepts 1 hydrogen bond. Within the slab 1 O–H bond opened and 1 N–H bond formed.", "structure_from": "r²SCAN+rVV10 in our DFT code relaxed it, after a search with a learned potential. It's the lowest structure found in which the adsorbate stays whole, and its reactions, which may lead lower, weren't searched for. In that functional it lies at -2.35 eV from the clean slab and the free adsorbate.", "series": ["Core levels after adsorption of the methylaluminium chlorides on amorphous Si₂N₂O with 1.7 NH₂, 3.4 OH and 3.4 NH per nm², changing the number of Cl", "Core levels after adsorption of compounds of Al on amorphous Si₂N₂O with 1.7 NH₂, 3.4 OH and 3.4 NH per nm², changing the ligands"], "slab": "The slab was cut from a glass that learned NEP potentials quenched from the melt, and that r²SCAN+rVV10 relaxed to zero stress. Its lower part is held, and the cut bonds there are capped with H. The learned PET-MAD-S 1.6 annealed both the glass and the slab's top, and r²SCAN+rVV10 then chose among several forms. Here its cell has 38 N, 18 O, 35 Si, 24 H, Al and 3 Cl in all, on 1.18 nm², which makes 0.85 of the added species per nm². This is one patch of 1.2 nm² of one glass, whose sites differ from each other and from other patches'. Its top has tetrahedra that share an edge, which may be unusually reactive. The clean face is metastable, as a rearranged form of a slab of 115 atoms lies about 2.6 eV lower in r²SCAN+rVV10.", "definition": "A binding energy is the energy that takes one electron out of that atom's core shell, with the other electrons relaxed and the nuclei held, as in the main line of an X-ray photoelectron spectrum (XPS). It counts from the clean face's vacuum level, with the substrate's own lines held where they are on the clean face, as spectra are aligned in practice. A measured spectrum counts from the sample's Fermi level, and so lies several eV lower, so it's the distances between the lines here, the substrate's included, that compare with one. A shift is this line less the other, so that a positive one is a higher binding energy. Its initial-state part is the change in the depth of the shell's Kohn–Sham level without a hole, and its final-state part is the rest, which is negative where the hole is better screened. Satellites, multiplets and vibrations are left out.", "method": "Plane-wave PAW DFT in VASP 6.6.1, in r²SCAN, HSE06 and PBEsol, all on that one structure, with a cutoff of 450 eV, real-space projectors, Gaussian smearing of 0.05 eV, the Γ point, and the Coulomb kernel cut off across the vacuum. The PAW files are N_GW, O, Si_GW, H, Al_GW and Cl_GW. Each energy is the difference of two self-consistent total energies, with and without the hole (ΔSCF). The hole is spherical and has no spin, and the rest of the core is frozen. The runs have no spin. The electron leaves the slab. Our own classical correction turns the thin slab, with a hole in every cell, into a thick solid with one hole. It treats the hole as a charge in a layered dielectric (after Komsa and Pasquarello, Phys. Rev. Lett. 110, 095505, 2013), whose permittivity is the slab's own answer to a field in r²SCAN. With a hole the bands' fillings are held, with few or no empty bands, so VASP's warnings of too few bands and of their order are expected. The energy is minimised until a step gains under 3 meV, or for at most 16 steps (twice, if those still gain over 30), in PBEsol from the ground state's orbitals, and then in each other functional from the last one's. That aims at the state which grows out of the ground state, though where the hole pulls an empty level down, electrons can drift into it. Charges are Bader's, from critic2, and count the hole's own. They're only a rough guide to a shift, since a hole makes its atom's basin swell, and the border between two atoms of one element moves easily. So a species' gain of Bader electrons overstates what the hole draws from the slab, most of all where its atom is bonded to the surface. A bond here is a distance within about 0.4 Å of the sum of two covalent radii.", "scale": "The calculation gives only differences, so each functional is made to match one measured line of each element, which no shift depends on: Al 2p3/2 at 72.7 eV from the Fermi level in aluminium (as given by Preobrajenski et al., 2021), with HSE06 made to match r²SCAN on AlCl3 gas instead; Cl 2p3/2 at 207.39 eV in HCl gas (as given by Beach, 1985); O 1s at 539.9 eV in H2O gas (as given by Ozaki et al., 2016); N 1s at 405.52 eV in NH3 gas (as given by Jana and Herbert, 2023); Si 2p3/2 at 107.1 eV in SiH4 gas (our estimate from the 107.3 eV that Ozaki et al., 2016 give for Si 2p, which we take for the doublet's centre). ", "known_errors": "Our lab check was on OH, water and small molecules on oxides, half of them on TiO₂. r²SCAN missed 14 measured shifts between two lines of one element in one sample by 0.30 eV on average, or 11% of their mean size (HSE06 by 0.31 eV and PBEsol by 0.29 eV), and by 1.1 at most, and had the right sign in 14 of the 14 of 0.2 eV or more. It missed 4 distances between lines of unlike elements by 0.34 eV on average, or 0.16% (HSE06 by 0.26 eV and PBEsol by 0.53 eV), and by 0.5 at most. That met our own marks. It had no case like this one, with such a species on this sort of substrate, so these values' errors may be larger. The scale of Al is set in a metallic crystal, and carries over to other materials less well. On such scales r²SCAN's binding energies of gases were off from measurements by -0.1 to +0.1 eV for Sn, -1.2 to -0.3 eV for Ti, -1.1 to -0.3 eV for Cr, +0.3 to +0.4 eV for Fe and +0.2 to +0.9 eV for Co (at most 0.3%), and no other element was tested. A distance between such a line and another element's has that error too, and shifts between like compounds should be surer. On the molecules by which we chose the PAW files, r²SCAN's shifts differed on average from those of all-electron PySCF, whose whole core relaxes, by 0.15 eV for Al (6%; 6 molecules; 0.09 eV in the final-state part alone), 0.09 eV for Cl (3%; 7 molecules; 0.03 eV in the final-state part alone), 0.03 eV for O (2%; 8 molecules; 0.05 eV in the final-state part alone), 0.04 eV for N (1%; 8 molecules; 0.02 eV in the final-state part alone) and 0.18 eV for Si (7%; 6 molecules; 0.11 eV in the final-state part alone). In tests on a few insulators and semiconductors, a line moved by 0.03 eV on average and 0.16 at most with the holes twice as far apart, at the same coverage (21 holes, in PBEsol); by 0.03 eV on average and 0.10 at most with a thicker slab (9 holes, in PBEsol); by 0.01 eV on average and 0.08 at most with a finer k-mesh (15 holes, in PBEsol); by 0.03 eV on average and 0.13 at most with a cutoff of 600 eV and exact projectors (9 holes, in r²SCAN). Between our thin slabs of one compound, the distance of the substrate's own lines from each other varies by up to about 0.4 eV (0.7 in SrTiO₃). No shift of a surface species from a free molecule was checked against measurements, and such a one also has the error of the face's vacuum level. The lines are for this coverage, and include the field of the species in the other cells. In three PBEsol tests outside metals, a quarter of the coverage moved a line by 0.14 to 0.37 eV, or 14 to 27% of the species' change to the vacuum level. A line also depends on its structure: bonds 0.02 Å shorter moved one molecule's Hf 4f by 0.22 eV.", "substrate": {"about": "Its own lines are of a hole on one atom near the clean slab's middle, which is only 5 Å under its outermost atoms, moved by their initial-state shifts to the mean of that element's atoms there.", "binding_energy_eV": {"Si 2p3/2": {"r²SCAN": 106.66, "HSE06": 106.7, "PBEsol": 106.46}, "N 1s": {"r²SCAN": 402.2, "HSE06": 402.26, "PBEsol": 402.29}, "O 1s": {"r²SCAN": 536.35, "HSE06": 536.32, "PBEsol": 536.35}}, "standard_deviation_of_those_atoms'_levels_in_r²SCAN_eV": {"Si": 0.25, "N": 0.28, "O": 0.31}, "electronic_permittivity_in_the_slab's_middle_in_r²SCAN": 3.3, "change_of_the_vacuum_level_from_the_clean_face's_in_r²SCAN_eV": 1.68}, "lines": [{"line": "Al 2p3/2", "atom": "Al1", "which_is": "Al in AlCl3, bonded to 3 Cl, and to O of the surface", "atoms_like_it_with_itself": 1, "bond_lengths_ang": {"Cl": [2.12, 2.13, 2.18], "surface O": [1.76]}, "height_over_the_clean_face's_outermost_heavy_atom_ang": 1.2, "binding_energy_eV": {"r²SCAN": 79.03, "HSE06": 78.97, "PBEsol": 78.8}, "shifts": [{"from": "free AlCl3's Al bonded to 3 Cl", "eV": {"r²SCAN": -3.61, "HSE06": -3.67, "PBEsol": -3.61}, "initial-state_part_in_r²SCAN_eV": -2.65, "final-state_part_in_r²SCAN_eV": -0.96}], "in_r²SCAN": {"bader_charge_without_and_with_the_hole_e": [2.42, 2.67], "species'_gain_of_bader_electrons_with_the_hole": 0.16, "correction_for_the_hole's_images_already_included_eV": 3.04}}, {"line": "Cl 2p3/2", "atom": "Cl2", "which_is": "Cl in AlCl3, bonded to Al", "atoms_like_it_with_itself": 3, "bond_lengths_ang": {"Al": [2.13]}, "hydrogen_bonds": ["accepted from N, 2.57 Å from the H"], "height_over_the_clean_face's_outermost_heavy_atom_ang": 2.1, "binding_energy_eV": {"r²SCAN": 203.25, "HSE06": 203.23, "PBEsol": 203.29}, "shifts": [{"from": "free AlCl3's Cl bonded to Al", "eV": {"r²SCAN": -3.18, "HSE06": -3.2, "PBEsol": -3.15}, "initial-state_part_in_r²SCAN_eV": -2.28, "final-state_part_in_r²SCAN_eV": -0.9}], "in_r²SCAN": {"bader_charge_without_and_with_the_hole_e": [-0.81, 0.03], "species'_gain_of_bader_electrons_with_the_hole": 0.09, "range_of_the_like_atoms'_initial-state_shifts_from_this_one_eV": [-0.02, 0.31], "correction_for_the_hole's_images_already_included_eV": 3.13}}, {"line": "O 1s", "atom": "O3", "which_is": "surface O bonded to Si, and to Al of the species", "atoms_like_it_with_itself": 1, "bond_lengths_ang": {"Si": [1.6], "species Al": [1.76]}, "hydrogen_bonds": ["accepted from N, 1.80 Å from the H"], "height_over_the_clean_face's_outermost_heavy_atom_ang": -0.4, "binding_energy_eV": {"r²SCAN": 535.8, "HSE06": 535.76, "PBEsol": 535.85}, "shifts": [{"from": "the substrate's own line", "eV": {"r²SCAN": -0.55, "HSE06": -0.56, "PBEsol": -0.49}, "initial-state_part_in_r²SCAN_eV": -0.78, "final-state_part_in_r²SCAN_eV": 0.23}], "in_r²SCAN": {"bader_charge_without_and_with_the_hole_e": [-1.62, -0.91], "correction_for_the_hole's_images_already_included_eV": 2.82}}, {"line": "N 1s", "atom": "N4", "which_is": "surface N bonded to H and 3 Si", "atoms_like_it_with_itself": 1, "bond_lengths_ang": {"H": [1.05], "Si": [1.82, 1.83, 1.88]}, "hydrogen_bonds": ["donated to O, 1.80 Å from the H"], "height_over_the_clean_face's_outermost_heavy_atom_ang": -2.1, "binding_energy_eV": {"r²SCAN": 403.93, "HSE06": 404.03, "PBEsol": 403.92}, "shifts": [{"from": "the substrate's own line", "eV": {"r²SCAN": 1.73, "HSE06": 1.77, "PBEsol": 1.63}, "initial-state_part_in_r²SCAN_eV": 1.56, "final-state_part_in_r²SCAN_eV": 0.17}], "in_r²SCAN": {"bader_charge_without_and_with_the_hole_e": [-2.08, -1.69], "correction_for_the_hole's_images_already_included_eV": 2.62}}], "agreement_of_the_functionals": {"shifts_whose_sign_they_agree_on": 4, "shifts_whose_sign_they_disagree_on": 0, "their_mean_span": "0.07 eV, or 3% of the shifts' mean size"}, "clean_face's_top_atoms'_binding_energies_in_r²SCAN_eV": ["O bonded to H and Si, 1.0 Å deep: 537.09", "O bonded to H and Si, 0.4 Å deep: 537.96", "N bonded to H and 2 Si, 1.9 Å deep: 402.54", "N bonded to H and 2 Si, 1.5 Å deep: 403.23", "N bonded to 2 H and Si, 0.0 Å deep: 403.89", "N bonded to 3 Si, 2.8 Å deep: 402.23", "O bonded to 2 Si, 2.8 Å deep: 536.64"], "structure": {"about": "In Å, with z along the outward normal. The atoms with lines are numbered, and the rest of the species and the slab's nearest atoms follow.", "cell_ang": [[10.922, 0.0, 0.0], [0.068, 10.791, 0.0], [0.0, 0.0, 24.0]], "atoms": ["Al1 0.00 0.00 0.00", "Cl2 -1.27 1.44 0.91", "O3 -0.69 -0.41 -1.57", "N4 0.85 -2.06 -3.22", "Cl 0.33 -1.80 1.07", "Cl 1.90 0.93 -0.52", "H 0.35 -1.63 -2.41", "Si -1.26 0.52 -2.73", "Si 0.16 -1.12 -4.63", "Si 2.62 -2.12 -2.79", "Si -0.29 -3.43 -3.81", "N -1.03 -2.28 -4.88", "H -1.28 2.42 -1.46", "H 4.50 0.57 -0.83", "O 3.08 -3.42 -3.62", "O -0.32 0.31 -4.11", "N -2.89 0.07 -3.08", "H 2.76 -1.65 -0.49", "H -3.18 -0.80 -2.65", "O 1.18 -1.23 -5.83", "O 3.28 -0.73 -3.29", "N -1.15 2.19 -2.45", "N 0.75 -4.60 -4.49", "N 2.93 -2.38 -1.17", "N -1.50 -3.84 -2.70", "Si 2.43 -4.33 -4.82", "H 0.77 3.01 -2.76", "N 4.94 0.84 -1.69", "H 2.72 -3.28 -0.76", "H -1.29 -4.49 -1.95"]}, "run_times": ["the ground state of a slab in VASP, in PBEsol and then r²SCAN and then HSE06, with its answer to a field (119 atoms): 912 s on 16 vCPUs (Intel Xeon).", "a core hole of a slab in VASP, in PBEsol and then r²SCAN and then HSE06, 4 runs (119 atoms): 318 to 654 s each on 16 vCPUs (AMD EPYC, Intel Xeon)."]}